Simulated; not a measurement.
{"formula": "LiPb2GaBr6", "space_group": "R3", "property": "spin–orbit splittings at the band edges", "method": {"name": "r²SCAN with spin–orbit coupling", "program": "dft", "known_error": "In our tests on 11 semiconductors with no atom heavier than tellurium, r²SCAN's split-off energies were typically 5% under the measured ones (in Carrier and Wei, arXiv:cond-mat/0403409), while its gaps are usually too narrow, and its spin splittings have had only one test against measurement (Sakano et al., arXiv:1205.3005)."}, "notes": ["The bands, and so the gap, were made self-consistent with spin–orbit coupling, with no atom moved.", "Coordinates of k are in the reciprocal axes of the conventional cell.", "The remaining notes are on the crystal's structure and ground state.", "Without spin–orbit coupling, the gap in r²SCAN+rVV10 of a halide of Tl or Pb is typically about 10% too narrow.", "With spin–orbit coupling a gap in r²SCAN+rVV10 is usually too narrow, so it needn't be nearer the real one than the gap without."], "caution": "Some of these results are doubtful; see the notes after them.", "values": {"r²SCAN_gap_without_the_coupling_eV": 2.75, "r²SCAN_gap_with_the_coupling_eV": 1.85, "valence_top_at": "near k = (0.04, 0.04, 1.5)", "conduction_bottom_at": "near k = (0.06, 0.04, 0.02)", "valence_spin_splitting_meV": 14, "valence_spin_splitting_coefficient_α_eV_Å": 0.11, "conduction_spin_splitting_meV": 180, "conduction_spin_splitting_coefficient_α_eV_Å": 1.1}, "structure": {"cell": {"a": 7.378, "c": 20.359}, "sites": [["Li", "3a", 0, 0, 0], ["Pb", "3a", 0, 0, 0.192], ["Pb", "3a", 0, 0, 0.6829], ["Ga", "3a", 0, 0, 0.4927], ["Br", "9b", 0.0076, 0.7066, 0.0873], ["Br", "9b", 0.0338, 0.3481, 0.5952]], "relaxed_in": "r²SCAN+rVV10", "starting_structure": "a calculated one from the Alexandria database"}, "ground_state": {"method": "r²SCAN+rVV10", "program": "dft", "energy_above_hull_meV_per_atom": 84, "magnetic_order": "none"}, "notes_on_the_results": {"notes": ["r²SCAN's gap with the coupling, 1.85 eV, is well under HSE06's, 3.12, which can make the spin splittings many times too large.", "Without the coupling, neither edge is a threefold level that lies clear of the other bands, so no split-off energy is given.", "Spins at the valence edge: the band's two branches lie 14 meV apart. The edge lies 0.071 Å⁻¹ from the zone-boundary point k = (0, 0, 1.5), where time reversal makes them meet, and 5.3 meV higher than the band there. Near that point they part by 2αk, with a linear coefficient α of 0.11 eV Å across [0 0 1] and next to nothing along it. The spins mix Rashba's pattern with a radial one. Their component along any one axis makes up at most 50% of their squared length, with each direction of k weighted by its splitting squared. Rashba's pattern makes up 46% of the spins' squared length, with the same weights.", "Spins at the conduction edge: the band's two branches lie 182 meV apart. The edge lies 0.090 Å⁻¹ from Γ, where time reversal makes them meet, and 51 meV lower than the band there. Near Γ they part by 2αk, with a linear coefficient α of 1.10 eV Å across [0 0 1] and 0.64 along it. The spins mix Rashba's pattern with a radial one. Their component along any one axis makes up at most 41% of their squared length, with each direction of k weighted by its splitting squared. Rashba's pattern makes up 58% of the spins' squared length, with the same weights."]}, "run_times": {"this_property": ["r²SCAN single point, 2 runs (10 atoms): 9 s (3×3×3 k-mesh) and 19 s (5×5×5 k-mesh) on 4 vCPUs (Intel Xeon).", "r²SCAN single point with band energies, 3 runs (10 atoms, 3×3×3 k-mesh): from 16 s (bands at 15 k-points) to 22 s (bands at 52 k-points) on 4 vCPUs (Intel Xeon), summing to 55 s.", "r²SCAN+SOC single point with band energies (10 atoms, 3×3×3 k-mesh, with a search for the band edges over many further k-points): 24 s on 16 vCPUs (Intel Xeon).", "Together these used 12 vCPU-minutes."]}}